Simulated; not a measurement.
{"formula": "CrNiRuAl", "space_group": "F-43m", "property": "orbital make-up of the electronic states", "method": {"name": "r²SCAN, with Löwdin's projections of the states", "program": "our DFT code", "known_error": "In our tests on 61 crystals, our DFT code and VASP agreed within 0.05 eV on a centre and 1 point on a share nine times in ten, but another choice of orbitals often changes a share by 10 to 60% of itself, and typically moves a centre by 0.1 eV, or by 0.3 for an early metal's d and 0.7 for a metal's p."}, "notes": ["Our DFT code projects the states on free atoms' orbitals, made orthogonal by Löwdin's method, and our own script averages over energy, so counts and shares are approximate.", "A shell's centre is the mean energy of the middle 80% of its filled states, over all its element's atoms, and its marks are the means around their 10% and 90% points. Its count includes its share of the bonds, so a formally empty shell has one too.", "Energies are from the Fermi level, and states are counted down to −12 eV, or −17 for Cr 3d and Al 3p. A shell may have gaps between its marks, so its centre is a mean and needn't be a level. Weight in a distant band can pull a mark far out, and the centre too.", "Densities of states are of both spins, and are converged to about 5%, except beside narrow peaks and in dips. Those at the Fermi level are averaged over about 0.1 eV, so beside a steep edge they take in its tail.", "The rest of the states lies in shells that aren't named, such as most elements' outer s, or in no orbital, as between the atoms. Most metals' empty p shells aren't projected on, so their neighbours' counts and shares take in part of that weight.", "The remaining notes are on the crystal's structure and ground state.", "r²SCAN puts the magnetic metals Cr, Fe and Co too low in energy beside many of their compounds, so one that has been made can seem unstable, most of all where that element is among its competing phases.", "r²SCAN can give a metal moments that are too large, or that the real one lacks, and can choose the wrong order."], "structure": {"cell": {"a": 5.863}, "sites": [["Cr", "4a", 0, 0, 0], ["Ni", "4c", 0.25, 0.25, 0.25], ["Ru", "4d", 0.75, 0.75, 0.75], ["Al", "4b", 0.5, 0.5, 0.5]], "relaxed_in": "r²SCAN", "starting_structure": "a calculated one from the Open Quantum Materials Database"}, "values": {"filled_shells": {"Cr 3d": {"electrons_per_atom": 5.0, "centre_eV": -2.32, "lower_mark_eV": -4.9, "upper_mark_eV": -0.6}, "Ni 3d": {"electrons_per_atom": 8.8, "centre_eV": -2.63, "lower_mark_eV": -4.2, "upper_mark_eV": -1.4}, "Ru 4d": {"electrons_per_atom": 7.5, "centre_eV": -3.0, "lower_mark_eV": -5.1, "upper_mark_eV": -1.2}, "Al 3p": {"electrons_per_atom": 2.4, "centre_eV": -3.9, "lower_mark_eV": -6.4, "upper_mark_eV": -1.2}}, "states_at_the_fermi_level_per_eV_per_atom": 0.46, "mean_states_per_eV_per_atom_in_ranges_from_the_fermi_level": {"−1.5 to 0 eV": 0.75, "−0.3 to 0 eV": 0.56, "0 to 0.3 eV": 0.69, "0 to 1.5 eV": 0.7}, "shares_at_the_fermi_level_percent": {"Cr 3d": 50, "Ru 4d": 36, "Al 3p": 6, "Ni 3d": 5, "the rest": 3}, "states_at_the_fermi_level_per_eV_per_atom_of_its_element": {"Cr 3d": 0.9, "Ni 3d": 0.089, "Ru 4d": 0.66, "Al 3p": 0.11}}, "ground_state": {"method": "r²SCAN", "program": "our DFT code", "energy_above_hull_meV_per_atom": 51, "magnetic_order": "ferromagnetic"}, "notes_on_the_results": {"notes": ["Within 1.5 eV of the Fermi level the density of states, per eV and atom and averaged over about 0.1 eV, is highest (1.58) at −1.05 eV. Within 1.5 eV of the Fermi level it is lowest (0.12) at −0.60 eV."]}, "run_times": {"this_property": ["Our DFT code, r²SCAN single point with density of states (4 atoms, 11×11×11 k-mesh, 19×19×19 k-mesh for the density of states, spin-polarised): 98 s on 4 vCPUs (Intel Xeon)."]}}